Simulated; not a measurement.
{"formula": "ZrZn", "space_group": "Pnma", "property": "electric field gradients and quadrupole couplings", "method": {"name": "r²SCAN", "program": "dft", "known_error": "In our tests on 74 crystals, 83 quadrupole couplings of various elements lay typically 10% from the measured ones, and within 25% four times in five, though small ones can be far off."}, "notes": ["The gradients are for atoms at rest. Vzz is the tensor's principal value of largest size. A coupling is the size of eQVzz/h, for the isotope's tabulated quadrupole moment Q (Stone, IAEA, INDC(NDS)-0833, 2021)."], "caution": "Some of these results are doubtful; see the notes after them.", "values": {"sites": {"Zr": {"Vzz_1e21_V_per_m2": 3.49, "asymmetry": 0.69, "isotope": "91Zr", "quadrupole_coupling_size_MHz": 14.9, "highest_NQR_line_MHz": 4.14}, "Zn": {"Vzz_1e21_V_per_m2": 4.39, "asymmetry": 0.19, "Vzz_axis": "at 79° to its shortest bond (to Zn)", "isotope": "67Zn", "quadrupole_coupling_size_MHz": 13.0, "highest_NQR_line_MHz": 3.86}}}, "structure": {"cell": {"a": 5.969, "b": 4.403, "c": 5.67}, "sites": [["Zr", "4c", 0.1472, 0.25, 0.1301], ["Zn", "4c", 0.0686, 0.25, 0.6272]], "relaxed_in": "r²SCAN", "starting_structure": "a calculated one from the Alexandria database"}, "ground_state": {"method": "r²SCAN", "program": "dft", "energy_above_hull_meV_per_atom": 48, "magnetic_order": "none"}, "notes_on_the_results": {"notes": ["At Zr, a coarser mesh of k-points may change the gradient by up to a quarter, or by 0.04 × 10²¹ V/m² where it is small.", "The remaining notes are on the crystal's structure and ground state.", "The crystal lies 48 meV per atom above another structure of this formula, a measured one (COD 1540230) in space group Pm-3m."]}, "run_times": {"this_property": ["r²SCAN single point with electric field gradients, 2 runs (8 atoms): 12 s (1,232 k-points) and 15 s (2,600 k-points) on 16 vCPUs (Intel Xeon)."]}}